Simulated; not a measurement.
{"formula": "Mg4Pd5In", "space_group": "P4/mmm", "property": "electric field gradients and quadrupole couplings", "method": {"name": "r²SCAN", "program": "our DFT code", "known_error": "In our tests on 74 crystals, 83 quadrupole couplings of various elements lay typically 10% from the measured ones, and within 25% four times in five, though small ones can be far off."}, "notes": ["The gradients are for atoms at rest. Vzz is the tensor's principal value of largest size. A coupling is the size of eQVzz/h, for the isotope's tabulated quadrupole moment Q (Stone, IAEA, INDC(NDS)-0833, 2021). A site's number counts its element's sites in the structure's order.", "Spin–orbit coupling is left out, which can move the gradients at and beside In. In our tests it moved some heavy elements' by next to nothing, and Bi's in Bi₂Se₃ by over half."], "caution": "Some of these results are doubtful; see the notes after them.", "values": {"sites": {"Mg1": {"Vzz_1e21_V_per_m2": 0.01}, "Mg2": {"Vzz_1e21_V_per_m2": 0.13, "asymmetry": 0.0, "isotope": "25Mg", "quadrupole_coupling_size_MHz": 0.647, "highest_NQR_line_MHz": 0.194}, "Pd1": {"Vzz_1e21_V_per_m2": -0.73, "asymmetry": 0.0, "isotope": "105Pd", "quadrupole_coupling_size_MHz": 11.6, "highest_NQR_line_MHz": 3.49}, "Pd2": {"Vzz_1e21_V_per_m2": -0.58, "asymmetry": 0.0, "isotope": "105Pd", "quadrupole_coupling_size_MHz": 9.32, "highest_NQR_line_MHz": 2.79}, "Pd3": {"Vzz_1e21_V_per_m2": 0.31, "asymmetry": 0.0, "isotope": "105Pd", "quadrupole_coupling_size_MHz": 4.88, "highest_NQR_line_MHz": 1.46}, "In": {"Vzz_1e21_V_per_m2": -3.91, "asymmetry": 0.0, "Vzz_axis": "along c", "isotope": "115In", "quadrupole_coupling_size_MHz": 73.0, "highest_NQR_line_MHz": 12.2}}}, "structure": {"cell": {"a": 3.176, "c": 15.933}, "sites": [["Mg", "2g", 0, 0, 0.0983], ["Mg", "2g", 0, 0, 0.2951], ["Pd", "1c", 0.5, 0.5, 0], ["Pd", "2h", 0.5, 0.5, 0.1959], ["Pd", "2h", 0.5, 0.5, 0.3947], ["In", "1b", 0, 0, 0.5]], "relaxed_in": "r²SCAN", "starting_structure": "a calculated one from the Alexandria database"}, "ground_state": {"method": "r²SCAN", "program": "our DFT code", "energy_above_hull_meV_per_atom": 18, "magnetic_order": "none"}, "notes_on_the_results": {"notes": ["By Löwdin's projections, In's p orbital along the axis of Vzz holds 0.91 electrons, and the two across it 0.75 each on average. These counts move charge from anions to cations, so they compare only between sites with like neighbours, and to about 0.03 electron. In our tests an imbalance of under 0.2 electron followed the gradient poorly.", "The gradient at Pd1, Pd2 and Pd3 is what is left of large parts that cancel. In our repeats of gradients over 0.3 × 10²¹ V/m² that passed our other checks, our DFT code's and VASP's sizes differed by over a quarter at 3 of 36 sites of Pd and 12 of 55 of Pt.", "At Mg1, Mg2, Pd1, Pd2 and Pd3, a coarser mesh of k-points may change the gradient by up to a quarter, or by 0.04 × 10²¹ V/m² where it is small.", "At Mg1 the asymmetry comes out as 0.00, and 25Mg's coupling and highest NQR line as 0.066 and 0.02 MHz. Only Vzz is given as a value, and it shows only that the gradient is near zero, since in a metal so small a one may be mostly the k-mesh's noise."]}, "run_times": {"this_property": ["Our DFT code, r²SCAN single point with electric field gradients (10 atoms, 2,592 k-points): 17 s on 16 vCPUs (AMD EPYC).", "Our DFT code, r²SCAN single point with electric field gradients (10 atoms, 1,176 k-points): 28 s on 4 vCPUs (AMD EPYC).", "Our DFT code, r²SCAN single point (10 atoms, 512 k-points): 23 s on 4 vCPUs (AMD EPYC).", "Together these used 7.9 vCPU-minutes."]}}